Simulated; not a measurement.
{"formula": "MnFeSe2", "space_group": "P-4m2", "property": "one free layer's structure and bands, and the energy to peel it off the crystal", "method": {"name": "r²SCAN+rVV10, with HSE06 for the gap that is marked so", "program": "dft", "known_error": "Layers with moments or a Hubbard U are all but untested against measurement, and in our tests of r²SCAN+rVV10 on others its exfoliation energies lay within the wide scatter of measurements for three crystals and 35% under the one measurement for a fourth, the gaps of 11 monolayers were on average a fifth narrower than tunnelling spectra give on a substrate (which itself narrows them), and the ionisation energies of three dichalcogenides were within 0.15 eV of the usual values on a substrate, so that with the narrow gaps their affinities came out 0.4 to 0.6 eV too large, while wide-gap BN's ionisation energy was 1.5 eV too small. Those tests were all without HSE06."}, "notes": ["The gap is called direct or indirect in the zone of the layer's magnetic cell.", "The layer's values leave out spin–orbit coupling.", "The free layer keeps the order of spins that it has within the crystal, and no other was tried.", "The crystal's spins or orbitals distort it. The bulk structure given here averages that out, but the layer keeps it, and its strain and contacts are counted from the distorted crystal.", "The shortest contact between the crystal's layers is Se–Se.", "The layer was relaxed with about 14 Å of vacuum between its images, keeping its symmetry, and wasn't tested for distortions or unstable vibrations. Its cell is converged to about 0.3% by its stress, with any steps made between relaxations in fixed cells.", "The space group and the ground state are the bulk crystal's, as are the sizes of the errors in the later notes, though their warnings about the method hold for the layer too.", "The remaining notes are on the crystal's structure and ground state.", "r²SCAN's large moments can open a gap in a chalcogenide or pnictide of Fe, Co or Ni that is really a metal, as FeSe is, though a real gap may also be over twice as wide.", "r²SCAN+rVV10 can choose the wrong magnetic order, or give one to a crystal that really has none."], "caution": "Some of these results are doubtful; see the notes after them.", "values": {"exfoliation_energy_meV_per_Å2": 18.9, "exfoliation_energy_meV_per_atom": 75, "layer_band_gap_eV": 0.62, "layer_gap_is_direct": true, "layer_valence_top_at": "Γ", "layer_conduction_bottom_at": "Γ", "layer_band_gap_hse06_eV": 2.19, "layer_ionisation_energy_eV": 5.41, "layer_electron_affinity_eV": 4.79, "layer_magnetic_order": "antiferromagnetic", "layer_thickness_between_outermost_nuclei_Å": 3.0, "layer_strain_when_freed_percent": {"least": -0.6, "greatest": -0.5}, "layer_spacing_in_the_crystal_Å": 5.51, "shortest_contact_between_layers_Å": 3.81}, "structure": {"free_layer": {"layer_group_in_its_standard_setting": "p2_122", "cell": {"a": 5.723, "b": 11.043, "gamma": 90.0}, "columns": ["element", "x", "y", "height_Å", "moment_within_its_sphere_μB"], "atoms": [["Mn", 0.25, 0.1182, 0.0, 3.77], ["Mn", 0.25, 0.6182, 0.0, -3.77], ["Mn", 0.75, 0.3817, 0.0, 3.77], ["Mn", 0.75, 0.8818, 0.0, -3.77], ["Fe", 0.25, 0.3754, 0.0, -3.16], ["Fe", 0.25, 0.8754, 0.0, 3.16], ["Fe", 0.75, 0.1246, 0.0, -3.16], ["Fe", 0.75, 0.6246, 0.0, 3.16], ["Se", 0.5, 0.0, -1.501, 0.0], ["Se", 0.5, 0.5, -1.501, 0.0], ["Se", 0.0, 0.25, -1.44, -0.06], ["Se", 0.0, 0.75, -1.44, 0.06], ["Se", 0.5, 0.25, 1.44, -0.06], ["Se", 0.5, 0.75, 1.44, 0.06], ["Se", 0.0, 0.0, 1.501, 0.0], ["Se", 0.0, 0.5, 1.501, 0.0]], "relaxed_in": "r²SCAN+rVV10"}, "bulk_crystal": {"cell": {"a": 3.998, "c": 5.512}, "sites": [["Mn", "1a", 0, 0, 0], ["Fe", "1b", 0.5, 0.5, 0], ["Se", "2g", 0, 0.5, 0.2641]], "relaxed_in": "r²SCAN+rVV10", "starting_structure": "a calculated one from the Alexandria database"}}, "ground_state": {"method": "r²SCAN+rVV10", "program": "dft", "energy_above_hull_meV_per_atom": 87, "magnetic_order": "antiferromagnetic"}, "notes_on_the_results": {"notes": ["Where the edges lie is less sure than the gap, since other valleys may come close.", "In HSE06, by the DFT code, at the same positions and without spin–orbit coupling, the layer's gap is 2.19 eV. The crystal's gap in HSE06 is 1.95 eV.", "The cell given is the layer's magnetic one, with 2 times the area of its chemical cell.", "The remaining notes are on the crystal's structure and ground state.", "The crystal's relaxation moved far from the starting structure.", "In its magnetic order, a distortion strains the crystal by up to 1.7% and shifts atoms by up to 0.07 Å, which is averaged out in the structure that is given."]}, "run_times": {"this_property": ["r²SCAN+rVV10 single point, 7 runs (16 atoms, spin-polarised): from 17 s (18 k-points, cell with vacuum) to 37 s (126 k-points) on 16 vCPUs (AMD EPYC), summing to 2.9 min.", "r²SCAN+rVV10 relaxation in a fixed cell, 4 runs (16 atoms, 18 k-points, spin-polarised, cell with vacuum, 5 steps): 17 to 31 s each on 16 vCPUs (AMD EPYC), summing to 91 s.", "r²SCAN+rVV10 single point with band energies, 2 runs (16 atoms, 18 k-points, spin-polarised, cell with vacuum): 71 s (bands at 32 k-points) and 76 s (bands at 54 k-points) on 16 vCPUs (AMD EPYC).", "HSE06 single point with band energies (16 atoms, 6 k-points, bands at 4 k-points, spin-polarised, cell with vacuum): 73 s on 32 vCPUs (AMD EPYC).", "HSE06 single point with band energies (16 atoms, 24 k-points, bands at 2 k-points, spin-polarised): 97 s on 16 vCPUs (AMD EPYC).", "Together these used 2.9 vCPU-hours."]}}